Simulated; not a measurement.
{"formula": "Ti3V2As3", "space_group": "P6_3/mcm", "property": "magnetic ground state among collinear orders", "method": {"name": "r²SCAN", "program": "dft", "known_error": "On metals with no moment on V to Ni or in an f shell in our tests, it told rightly whether a magnet has a net moment or is an antiferromagnet in 4 of 7, gave moments to 7 of 18 that have no magnetic order, and made weak magnets' moments several times too large. Its competing phases and elements may have used any of our builds. Put on one zero, their energies agreed within 0.13 meV per atom in nine of ten, but about one magnetic run in fifty ended in another state."}, "notes": ["The moments are spins alone, and a site's is that within a sphere whose radius is about 0.4 of its atom's shortest bond.", "Moments that are too large can reverse the polarisation's sign, as they do in iron.", "In our tests r²SCAN made most magnetic metals' net moments too large, a few by over half. A weak moment can be several times too large, and even a large one may not be real."], "caution": "Some of these results are doubtful; see the notes after them.", "values": {"magnetic_order": "ferrimagnetic", "kind_of_order_is_decided_in_this_method": false, "net_moment_μB_per_formula_unit": 0.5, "magnetisation_T": 0.049, "site_moments_μB": {"Ti": 0.22, "V": -0.18}, "spin_polarisation_at_fermi_level_percent": -4, "list_of_orders": [{"order": "the ground state's order (spins opposed in all of the Ti–V pairs at 3.06 Å)", "energy_meV_per_magnetic_atom": 0}, {"order": "no moments", "energy_meV_per_magnetic_atom": 1.1}]}, "structure": {"cell": {"a": 7.397, "c": 5.046}, "sites": [["Ti", "6g", 0.258, 0, 0.25], ["V", "4d", "1/3", "2/3", 0], ["As", "6g", 0.6145, 0, 0.25]], "relaxed_in": "r²SCAN", "starting_structure": "a calculated one from the Alexandria database"}, "ground_state": {"method": "r²SCAN", "program": "dft", "energy_above_hull_meV_per_atom": 111}, "notes_on_the_results": {"notes": ["By their coarse meshes of k-points, the list's energies can be several meV off.", "The polarisation is averaged over about 0.1 eV, and is negative since it favours the minority spin.", "The magnetic order is undecided, since the lowest states are too close to rank with confidence. One of them has no moments, and the values are for another. Spins are parallel out to 2.52 Å, and opposed in all of the Ti–V pairs at 3.06 Å and in none of the Ti–Ti pairs at 3.16 Å. DFT often gives a metal weak moments that the real one lacks, so this one's may not be real.", "This is the lowest state found from 51 collinear starts. The list's distances and energies, per Ti or V atom, are from rougher runs with fewer k-points, on the structure relaxed from parallel spins. Some spins of a parallel start turned over by themselves, so there is no relaxed parallel state to compare with."]}}